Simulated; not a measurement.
{"what": "the O 1s XPS line, atom by atom", "series": ["the O 1s line in this stack, by the atom's bonds and depth, with typical atoms of the commonest and the most unlike bondings", "the core lines of amorphous HfO₂ between electrodes, by the electrode", "the O 1s line of O in each bonding at an interface, from that of the amorphous HfO₂ there, by the stack"], "stack": "amorphous HfO₂ between Ti₃AlC(001) electrodes", "model": "The clean cell has 285 atoms and an area of 139 Å², with sides of 11.8 and 11.8 Å. It repeats the electrode and the oxide with no vacuum, so it's a shorted capacitor with two interfaces, whose outer planes of metal are 18.5 Å apart. The electrode is 5 atomic planes of cubic antiperovskite Ti₃AlC(001), ending in its planes of Ti and Al, as a stand-in for TiAlC. It has r²SCAN's lattice. The oxide has its exact formula, with no further oxygen for the electrode. So thin a glass lies partly in layers along the electrodes. The learned potential PET-MAD melted the oxide and cooled it over 19 ps to its bulk's density, with springs that kept the electrode whole and the layers from mixing. r²SCAN took the lowest of 3 such stacks, tried 14 local disturbances on it (none of the last round lowered it by over 0.06 eV), and relaxed its atoms and period. It is one model, and a real interface has many structures. A barrier comes from a straight line through the oxide's inner potentials, extended towards the metal, though in a glass they can bend. ", "method": "XPS binding energies by ΔSCF in VASP 6.6.1, with plane waves to 420 eV and PAW potentials, in the meta-GGA r²SCAN, the meta-GGA LAK and the GGA PBEsol, each self-consistent. A binding energy is the total energy with one core electron taken from one atom, less the ground state's, with the atoms held. The valence electrons relax about the hole. The hole is spherical and has no spin, and the other core electrons are frozen, so there are no multiplets, spin–orbit splittings, satellites or widths. The structures were relaxed beforehand in our DFT code's r²SCAN. The runs have the one k-point (¼, ¼, 0), 0.2 eV of Gaussian smearing and no spin. The electron goes to the Fermi level, so the cell stays neutral. The hole's periodic images are removed by this study's own model of a Gaussian charge between grounded plates, with the oxide's calculated optical permittivity. The metal's electrons screen the hole, partly on its own atom, whose gain is counted in the bands within about 1 eV of the Fermi level. Holes are made only in the metal and within about 5.5 Å of it, since in so small a cell a further one and its images can pull the oxide's conduction band down to the Fermi level. The PAW files are Al_GW, C, Hf_sv_GW, O and Ti_sv. Where mixing didn't settle, a run went on by direct minimisation, and any error from FEXCP is that first try's.", "known_errors": "Against measurements, this study's HSE06 values (r²SCAN's at metals) were off on average by 0.32 eV (28.4%) in 55 shifts of atoms at interfaces or defects (with the right sign in 50 of the 51 of 0.3 eV or more), 0.33 eV (12.1%) in 16 shifts between layers (with the right sign in 16 of the 16 of 0.3 eV or more) and 0.42 eV (42% of a typical shift of 1 eV) in 38 lines counted from another element's or from a metal's Fermi level. Our marks are 25% with nine right signs in ten for each of the first two groups, and 0.5 eV for the third. By those, the first misses. Without GeO₂'s values, whose miss led us to change Ge's PAW file, the first group was 0.29 eV (26.6%) off, and the first misses. 49 more measured values have no calculated one. A measured peak's assignment to a bonding is itself often inferred, and some were measured on another shell, as Ga's and Ge's 3d. Of the shifts in the first two groups, O's 12 were 0.50 eV (32.1%) off. As a test of the frozen core, HSE06's shifts between gas molecules were set against all-electron ΔSCF in PySCF: O 1s was, on average over 15 shifts, 0.02 eV (1%) off. The oxide's binding energies include this model's interface dipole, and are probably too high: against 18 measurements, such stacks' barriers for electrons in our DFT code's HSE06 were 0.8 eV off on average (25%) with oxidised interfaces and 1.3 eV (42%) with stoichiometric ones, mostly too low. In r²SCAN, in two stacks on Ru, a 4 × 4 mesh of k-points lowered the metal's line by 0.12 to 0.13 eV, which can be most of a metal atom's shift, and six of the oxide's by up to 0.06 eV (6% of a shift of 1 eV). In four stacks, twice the area moved eight of the oxide's lines by −0.07 to +0.12 eV. It raised most those whose hole draws part of an electron into the oxide, as happens where the barrier is low. ", "notes": ["With spin, our DFT code's r²SCAN gives some of the clean stack's atoms moments of up to 0.6 μB, which these runs lack."], "conventions": "A shift is positive where the binding energy is higher, and counts from a layer's mean line in the clean stack: O 1s from that of the amorphous HfO₂. A mean line is that of the layer's regular inner atoms, with their mean initial state and the mean screening of up to three of them. In the oxide they are those 3 to 5.5 Å from the metal, which screens them more than it would a thick film, and so unevenly that this zero is uncertain by a few tenths of an eV. A shift's initial-state part is that of the core's Kohn–Sham level in the ground state, and its final-state part is the rest, which comes from how the hole is screened. Each binding energy is calculated as a difference from the same line in a gas, and put on an absolute scale by the measured O 1s at 539.9 eV in H₂O (as given in Huang, J. Chem. Theory Comput., 20, 7990, 2024). A shift uses no measured value. Bader charges are our DFT code's, in r²SCAN, without the hole. Atoms keep their numbers in the clean stack. A depth counts from the plane that divides two layers, which an interface's own atoms can lie on either side of.", "mean_lines": [{"line": "O 1s", "layer": "amorphous HfO₂", "inner_atoms": 40, "of_which_a_hole_counts_in_the_mean": 3, "shift_eV": "the zero", "O 1s binding energy from the Fermi level, eV": {"r²SCAN": 531.42, "LAK": 531.39, "PBEsol": 531.46}, "standard_deviation_of_their_initial_state_shifts_in_PBEsol_eV": 0.31, "part of the line that is screening by the other layers, in the continuum model, eV": -0.3}], "atoms_with_a_hole": [{"atom": "O140", "place": "1.8 Å into the amorphous HfO₂ from the electrode's outer plane at interface 1", "bonds_angstrom": {"Al91": 1.962, "Hf265": 2.124, "Hf154": 2.157, "Ti86": 2.54}, "bader_charge": -1.54, "O 1s shift, eV": {"r²SCAN": -0.27, "LAK": -0.31, "PBEsol": -0.26}, "parts_of_PBEsol's_shift_eV": {"initial_state": 0.16, "final_state": -0.42}, "O 1s binding energy from the Fermi level, eV": {"r²SCAN": 531.15, "LAK": 531.09, "PBEsol": 531.21}, "its_gain_of_electrons_with_the_hole_in_r²SCAN": -0.02}, {"atom": "O218", "place": "2.0 Å into the amorphous HfO₂ from the electrode's outer plane at interface 1", "bonds_angstrom": {"Hf133": 2.0, "Ti86": 2.019, "Hf137": 2.051}, "bond_angles_degrees": [119, 120, 120], "bader_charge": -1.37, "O 1s shift, eV": {"r²SCAN": -0.56, "LAK": -0.6, "PBEsol": -0.51}, "parts_of_PBEsol's_shift_eV": {"initial_state": -0.19, "final_state": -0.32}, "O 1s binding energy from the Fermi level, eV": {"r²SCAN": 530.87, "LAK": 530.79, "PBEsol": 530.95}, "its_gain_of_electrons_with_the_hole_in_r²SCAN": -0.01}, {"atom": "O215", "place": "2.4 Å into the amorphous HfO₂ from the electrode's outer plane at interface 1", "bonds_angstrom": {"Hf133": 2.087, "Hf240": 2.162, "Hf142": 2.173, "Ti95": 2.422, "Hf264": 2.549}, "bader_charge": -1.44, "O 1s shift, eV": {"r²SCAN": 0.75, "LAK": 0.71, "PBEsol": 0.77}, "parts_of_PBEsol's_shift_eV": {"initial_state": 1.09, "final_state": -0.32}, "O 1s binding energy from the Fermi level, eV": {"r²SCAN": 532.17, "LAK": 532.11, "PBEsol": 532.23}, "its_gain_of_electrons_with_the_hole_in_r²SCAN": 0.01}, {"atom": "O149", "place": "2.4 Å into the amorphous HfO₂ from the electrode's outer plane at interface 1", "bonds_angstrom": {"Hf240": 2.134, "Hf113": 2.181, "Hf130": 2.246, "Ti90": 2.308}, "bader_charge": -1.4, "O 1s shift, eV": {"r²SCAN": -0.09, "LAK": -0.11, "PBEsol": -0.03}, "parts_of_PBEsol's_shift_eV": {"initial_state": 0.44, "final_state": -0.47}, "O 1s binding energy from the Fermi level, eV": {"r²SCAN": 531.34, "LAK": 531.29, "PBEsol": 531.44}, "its_gain_of_electrons_with_the_hole_in_r²SCAN": -0.01}, {"atom": "O117", "place": "4.3 Å into the amorphous HfO₂ from the electrode's outer plane at interface 1", "bonds_angstrom": {"Hf239": 1.981, "Hf108": 2.069, "Hf170": 2.266}, "bond_angles_degrees": [104, 110, 136], "bader_charge": -1.33, "O 1s shift, eV": {"r²SCAN": -0.33, "LAK": -0.32, "PBEsol": -0.32}, "parts_of_PBEsol's_shift_eV": {"initial_state": -0.33, "final_state": 0.01}, "O 1s binding energy from the Fermi level, eV": {"r²SCAN": 531.09, "LAK": 531.07, "PBEsol": 531.14}, "its_gain_of_electrons_with_the_hole_in_r²SCAN": 0.0}, {"atom": "O101", "place": "4.2 Å into the amorphous HfO₂ from the electrode's outer plane at interface 2", "bonds_angstrom": {"Hf200": 2.014, "Hf153": 2.063, "Hf231": 2.226, "Hf275": 2.477}, "bader_charge": -1.35, "O 1s shift, eV": {"r²SCAN": 0.16, "LAK": 0.17, "PBEsol": 0.16}, "parts_of_PBEsol's_shift_eV": {"initial_state": 0.19, "final_state": -0.03}, "O 1s binding energy from the Fermi level, eV": {"r²SCAN": 531.59, "LAK": 531.56, "PBEsol": 531.63}, "its_gain_of_electrons_with_the_hole_in_r²SCAN": 0.0}, {"atom": "O188", "place": "4.1 Å into the amorphous HfO₂ from the electrode's outer plane at interface 2", "bonds_angstrom": {"Hf214": 1.972, "Hf242": 2.012, "Hf199": 2.081}, "bond_angles_degrees": [111, 115, 116], "bader_charge": -1.28, "O 1s shift, eV": {"r²SCAN": -0.25, "LAK": -0.26, "PBEsol": -0.21}, "parts_of_PBEsol's_shift_eV": {"initial_state": -0.23, "final_state": 0.02}, "O 1s binding energy from the Fermi level, eV": {"r²SCAN": 531.18, "LAK": 531.13, "PBEsol": 531.25}, "its_gain_of_electrons_with_the_hole_in_r²SCAN": 0.0}, {"atom": "O227", "place": "2.1 Å into the amorphous HfO₂ from the electrode's outer plane at interface 2", "bonds_angstrom": {"Hf231": 2.044, "Ti10": 2.084, "Hf186": 2.106, "Hf138": 2.192}, "bader_charge": -1.45, "O 1s shift, eV": {"r²SCAN": 0.1, "LAK": 0.04, "PBEsol": 0.18}, "parts_of_PBEsol's_shift_eV": {"initial_state": 0.55, "final_state": -0.37}, "O 1s binding energy from the Fermi level, eV": {"r²SCAN": 531.52, "LAK": 531.43, "PBEsol": 531.65}, "its_gain_of_electrons_with_the_hole_in_r²SCAN": -0.02}, {"atom": "O255", "place": "2.0 Å into the amorphous HfO₂ from the electrode's outer plane at interface 2", "bonds_angstrom": {"Al7": 1.847, "Hf273": 2.029, "Hf242": 2.725}, "bond_angles_degrees": [106, 116, 124], "bader_charge": -1.54, "O 1s shift, eV": {"r²SCAN": -1.21, "LAK": -1.23, "PBEsol": -1.16}, "parts_of_PBEsol's_shift_eV": {"initial_state": -0.75, "final_state": -0.41}, "O 1s binding energy from the Fermi level, eV": {"r²SCAN": 530.21, "LAK": 530.17, "PBEsol": 530.3}, "its_gain_of_electrons_with_the_hole_in_r²SCAN": -0.01}, {"atom": "O175", "place": "1.8 Å into the amorphous HfO₂ from the electrode's outer plane at interface 2", "bonds_angstrom": {"Al16": 1.851, "Hf231": 2.035, "Hf199": 2.242, "Hf138": 2.761}, "bader_charge": -1.53, "O 1s shift, eV": {"r²SCAN": -0.6, "LAK": -0.64, "PBEsol": -0.52}, "parts_of_PBEsol's_shift_eV": {"initial_state": -0.15, "final_state": -0.37}, "O 1s binding energy from the Fermi level, eV": {"r²SCAN": 530.83, "LAK": 530.75, "PBEsol": 530.94}, "its_gain_of_electrons_with_the_hole_in_r²SCAN": -0.02}, {"atom": "O180", "place": "1.3 Å outside the electrode's outer plane at interface 2", "bonds_angstrom": {"Al3": 1.837, "Hf143": 1.947, "Ti2": 2.072}, "bond_angles_degrees": [88, 103, 156], "bader_charge": -1.45, "O 1s shift, eV": {"r²SCAN": -0.62, "LAK": -0.65, "PBEsol": -0.54}, "parts_of_PBEsol's_shift_eV": {"initial_state": -0.24, "final_state": -0.3}, "O 1s binding energy from the Fermi level, eV": {"r²SCAN": 530.81, "LAK": 530.74, "PBEsol": 530.92}}, {"atom": "O233", "place": "1.0 Å outside the electrode's outer plane at interface 2", "bonds_angstrom": {"Al3": 1.821, "Ti12": 1.99, "Hf268": 2.075, "Ti1": 2.228}, "bader_charge": -1.5, "O 1s shift, eV": {"r²SCAN": -0.35, "LAK": -0.41, "PBEsol": -0.25}, "parts_of_PBEsol's_shift_eV": {"initial_state": -0.02, "final_state": -0.23}, "O 1s binding energy from the Fermi level, eV": {"r²SCAN": 531.08, "LAK": 530.98, "PBEsol": 531.21}}], "agreement_of_the_functionals_on_those_shifts": {"margin": 0.1, "all methods": {"on_each_atom's_sign": {"agree": 10, "disagree": 0, "too_close_to_tell": 2}, "on_each_pair's_order": {"agree": 56, "disagree": 0, "too_close_to_tell": 10}}, "LAK against r²SCAN": {"on_each_atom's_sign": {"agree": 10, "disagree": 0, "too_close_to_tell": 2}, "on_each_pair's_order": {"agree": 56, "disagree": 0, "too_close_to_tell": 10}, "mean_difference": -0.0283, "mean_absolute_difference_as_percent_of_the_mean_size": 7.2, "mean_absolute_difference_in_changes_between_atoms_as_percent_of_their_mean_size": 4.9}, "PBEsol against r²SCAN": {"on_each_atom's_sign": {"agree": 10, "disagree": 0, "too_close_to_tell": 2}, "on_each_pair's_order": {"agree": 56, "disagree": 0, "too_close_to_tell": 10}, "mean_difference": 0.0483, "mean_absolute_difference_as_percent_of_the_mean_size": 11.0, "mean_absolute_difference_in_changes_between_atoms_as_percent_of_their_mean_size": 7.1}}, "PBEsol's initial-state shifts of all the O atoms, with no hole": [{"layer": "amorphous HfO₂", "bonded_to": "two Hf and one Al", "atoms": 2, "mean_eV": -0.42, "range_eV": [-0.75, -0.09]}, {"layer": "amorphous HfO₂", "bonded_to": "three Hf and one Al", "atoms": 4, "mean_eV": 0.1, "range_eV": [-0.2, 0.4]}, {"layer": "amorphous HfO₂", "bonded_to": "two Hf, one Al and one Ti", "atoms": 1, "mean_eV": 0.16}, {"layer": "amorphous HfO₂", "bonded_to": "one Al, one Hf and one Ti", "atoms": 1, "mean_eV": -0.24}, {"layer": "amorphous HfO₂", "bonded_to": "two Ti, one Al and one Hf", "atoms": 1, "mean_eV": -0.02}, {"layer": "amorphous HfO₂", "bonded_to": "two Hf", "atoms": 2, "mean_eV": -0.45, "range_eV": [-0.77, -0.14]}, {"layer": "amorphous HfO₂", "bonded_to": "three Hf", "atoms": 52, "mean_eV": -0.06, "range_eV": [-0.66, 0.48]}, {"layer": "amorphous HfO₂", "bonded_to": "four Hf", "atoms": 48, "mean_eV": 0.19, "range_eV": [-0.44, 0.74]}, {"layer": "amorphous HfO₂", "bonded_to": "four Hf and one Ti", "atoms": 1, "mean_eV": 1.09}, {"layer": "amorphous HfO₂", "bonded_to": "three Hf and one Ti", "atoms": 6, "mean_eV": 0.38, "range_eV": [0.18, 0.64]}, {"layer": "amorphous HfO₂", "bonded_to": "two Hf and one Ti", "atoms": 8, "mean_eV": 0.03, "range_eV": [-0.31, 0.39]}], "median minutes for one hole on 32 CPUs, with each functional starting from the last one's orbitals": {"PBEsol": 16.2, "r²SCAN": 11.5, "LAK": 10.7}, "run_times": ["single points of the ground state in VASP, in PBEsol, then r²SCAN, then LAK (285 atoms): 4,732 s on 32 vCPUs (AMD EPYC).", "single points with a core hole in VASP, in PBEsol, then r²SCAN, then LAK, 12 runs (285 atoms): 1,851 to 5,319 s each on 32 vCPUs (AMD EPYC, Intel Xeon)."]}